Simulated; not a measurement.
{"defect": "C in place of Si (an antisite)", "place": "1.3 Å into the 4H-SiC from interface 2, 4H-SiC(1-100) under SiO₂", "stack": "SiO₂ on 4H-SiC(1-100)", "series": ["C on the Si site of 4H-SiC in a stack of SiO₂ on 4H-SiC(1-100), by its depth at interface 2, 4H-SiC(1-100) under SiO₂"], "model": "The clean cell has 265 atoms and is 12.3 × 10.1 Å in the plane. It repeats 13 Å of 4H-SiC and 12 Å of amorphous SiO₂, with no vacuum. In the plane the 4H-SiC has r²SCAN's lattice constant (a = 3.078 Å). The film is one small, fully bonded network of about 2.2 g/cm³, which stands in for the glass. Interface 1 has seven Si–O, four C–Si and three C–O bonds to the film. Interface 2 has seven Si–O, five C–Si and two C–O bonds to the film. The cell is one of 48 networks that were annealed by switching bonds under a model of springs, with four H atoms on chosen sorts of site. The learned potential PET-MAD relaxed the lowest, and r²SCAN chose among eight for a low energy, a clean gap, a small field in the channel and a usual density. The cell was aged until 47 anneals and pushes with PET-MAD proposed nothing that r²SCAN put 0.01 eV lower. r²SCAN then relaxed its atoms and its period. A real interface has many local structures, and this is only one.", "method": "Plane-wave PAW DFT in our DFT code, with waves that fade out about a cutoff of 510 eV and end at 561, the one k-point (¼, ¼, ¼) and 0.01 eV of Gaussian smearing. The meta-GGA r²SCAN and the screened hybrid HSE06 each relaxed all the atoms, at a fixed lattice. The learned potential PET-MAD, which knows no charge, relaxed 54 starts near this site and proposed 15 forms. Rough neutral single points, and then the relaxed states' orbitals, suggested which charges could be stable with the Fermi level between about -1.6 and 4.7 eV on HSE06's scale below. No charge past ±4 was tried, nor past ±2 in a cell that differs from the clean one only by an O atom or an added H. r²SCAN relaxed the likeliest forms, and some that were built by rule, with the charge +2, +1, 0, −1 or −2. In each charge that it held, it also relaxed any new form among the lowest two that another learned potential found from those forms and 32 or more distortions. That search had two rounds, whose starts and forms are counted together, repeats included. The second had more and other distortions, and handed up to twice as many forms to r²SCAN. HSE06 relaxed the lowest of them and further starts, with the charge +2, +1, 0, −1 or −2. Each charge's lowest state was then solved again, in every functional, with a free spin and a search for lower electronic states. A charge counts only if it stays at the defect. Its periodic images are removed by this study's own solution of Komsa and Pasquarello's model, with a Gaussian charge and a fitted dipole between layers of calculated permittivity, lined up at the far atoms. As a check, HSE06 relaxed each state again in a cell of twice the area, without that search. A layer's band edges are calculated apart, in the same functional on a k-mesh, and lined up by the potential at its inner atoms. They are the bulk material's, and lack a thin layer's confinement, though a monolayer's are those of the lone sheet. A crystal's have r²SCAN's shift from spin–orbit coupling, which nothing else has, and a glass's lie in the tails of its bands. No energy has vibrations or temperature.", "known_errors": "Against 10 measured levels of dangling bonds at Si and SiC under SiO₂, HSE06 was 0.58 eV off on average (28% of the gap). That failed our check, as it did no better between like cases than predicting no change. On Si its +1/0 levels were on average 0.31 eV too low (28%), and its 0/−1 levels 0.13 eV too high (12%). On SiC those of a C adatom over a second-layer C, which may not be the measured centre, were 2.01 eV too high (62%). On the hollow site, which was tried afterwards, its +1/0 level was 0.43 eV too low (13%), and its 0/−1 level 0.92 eV too high (28%). Against 46 measured levels of main-group defects in bulk crystals, placed in the middle of such stacks' channels, HSE06 gave a value for 43, and was 0.13 eV off on average (7% of the gap). That missed our marks, but beat predicting no change between like cases. Against 24 measured levels of transition metals placed likewise, HSE06 was 0.18 eV off on average (13% of the gap). That passed our check. Against 9 measured levels in insulators, which are less surely assigned, HSE06 gave a value for 7, and was 0.54 eV off on average (8% of the insulator's calculated gap), mostly too low. That missed our marks, but beat predicting no change between like cases. Against 36 measured valence offsets at insulators, HSE06 was 0.73 eV off on average (36% of their size), mostly too low. That missed our marks, but beat predicting no change between like cases. HSE06's isotropic hyperfine couplings were a median of 22% from 9 measured ones. That missed our marks, but beat predicting no change between like cases. A 4×4 k-mesh moved r²SCAN's formation energies of seven defects by up to 0.03 eV (about 1%) in a stack on Si that is 12 Å wide, and a Si vacancy's by 0.18 eV (about 5%) in one of 11 Å. The search for forms had one round unless the method says two, and it can miss a lower one, above all in a glass. After one round, a harder search put some charge over 0.1 eV lower in r²SCAN in 18 of 70 random defects, by 0.55 eV on average (19% of those formation energies) and up to 1.3. After two, a third round did so in 8 of 50 others, by 0.47 eV on average (23% of those formation energies) and up to 1.0. A state with fewer than two unpaired electrons had our DFT code's light search for lower electronic states, and its standard one lowered none of 180 such states. In 139 defects, VASP's r²SCAN levels on the same structures differed by 0.02 eV on average (0.8% of the first layer's HSE06 gap).", "notes": ["In HSE06 these atoms have left their sites in the clean stack, by up to 1.6 Å: in charge +2, O232. The energies and levels of such a charge include that rearrangement.", "In charge −1 the atoms ended in different forms in HSE06 and r²SCAN, so part of their difference is one of structure.", "In HSE06's charge +2 the defect's rebonding has left Si196 short of a bond, about 4 Å away and 0.6 Å into the amorphous SiO₂ from interface 2, 4H-SiC(1-100) under SiO₂. A carrier on such an atom counts as staying at the defect, but the place given and the model of the images don't follow it there. ", "At a level outside the gap of 4H-SiC, one of the two charges would in time give its carrier to those bands. It stays at the defect here, since this thin cell's gap is wider or its own atoms hold it."], "conventions": "Edges, levels and orbitals count from each functional's own valence edge of 4H-SiC, where that layer comes nearest to the defect. A formation energy has the Fermi level there, and exchanges atoms with graphite and Si. A solid element has its r²SCAN structure, a dense k-mesh, and no spin unless it's Cr, Mn, Fe, Co or Ni. Atoms keep their numbers in the clean stack. The near atoms' places count from the defect's centre, with z across the layers. Each is at its periodic image nearest that, so a bond may cross the cell's edge. An IAO charge is an atom's charge in our DFT code's intrinsic atomic orbitals. A distortion includes any shift of whole layers against each other, which so small a cell can exaggerate.", "the_site_in_the_clean_stack_in_HSE06": {"atoms": [{"atom": "Si14", "bonds_angstrom": ["O 1.650", "C 1.866", "C 1.888", "C 1.894"], "bond_angles_degrees": [105.1, 107.9, 109.1, 110.2, 110.6, 113.7], "iao_charge": 1.28}]}, "band_edges_eV": {"HSE06": {"4H-SiC": {"valence": 0.0, "conduction": 3.13}, "amorphous SiO₂": {"valence": -2.5, "conduction": 4.98}}, "HISS": {"4H-SiC": {"valence": 0.0, "conduction": 3.67}, "amorphous SiO₂": {"valence": -2.81, "conduction": 5.73}}, "TASK": {"4H-SiC": {"valence": 0.0, "conduction": 2.96}, "amorphous SiO₂": {"valence": -2.3, "conduction": 6.2}}, "r²SCAN": {"4H-SiC": {"valence": 0.0, "conduction": 2.6}, "amorphous SiO₂": {"valence": -2.07, "conduction": 4.29}}, "G₀W₀ from HSE06, in the bulk crystal, on HSE06's scale, with no like correction to the defect's levels": {"known_error": "G₀W₀'s edges aren't shown to be better than the hybrids'. It has no vertex terms or vibrations, its gap of Si is 1.41 eV, or 26% over the 1.12 measured at room temperature, and a start from r²SCAN made seven crystals' gaps 6 to 15% narrower.", "4H-SiC": {"valence": -0.68, "conduction": 3.01}}}, "lowest held charges as the Fermi level rises through the gap of 4H-SiC": {"HSE06": ["0"], "HISS": ["+1", "0"], "TASK": ["0"], "r²SCAN": ["0"]}, "charge_transition_levels": [{"charges": "+2/+1", "eV": {"HSE06": -1.03, "HISS": -0.85, "TASK": -2.11, "r²SCAN": -1.65}, "against 4H-SiC": {"under the valence edge": ["HSE06", "HISS", "TASK", "r²SCAN"]}, "in_HSE06": {"both_charges_can_be_the_lowest": true, "mass_weighted_distortion_angstrom_root_u": 7.2, "note": "The two charges differ in their bonds, so the distortion and any relaxation energy include that rebonding, which may have a barrier.", "from the edges of 4H-SiC, eV": {"over_valence": -1.03, "under_conduction": 4.17}, "from the edges of amorphous SiO₂, eV": {"over_valence": 1.46, "under_conduction": 6.01}, "at the fixed atoms of charge +2": {"vertical_level_eV": 1.47, "relaxation_energy_eV": 2.51}, "eV in a cell of twice the area": -1.04}}, {"charges": "+1/0", "eV": {"HSE06": -0.29, "HISS": 0.07, "TASK": -0.5, "r²SCAN": -0.49}, "against 4H-SiC": {"under the valence edge": ["HSE06", "TASK", "r²SCAN"], "in the gap": ["HISS"]}, "in_HSE06": {"both_charges_can_be_the_lowest": true, "mass_weighted_distortion_angstrom_root_u": 3.3, "note": "The two charges differ in their bonds, so the distortion and any relaxation energy include that rebonding, which may have a barrier.", "from the edges of 4H-SiC, eV": {"over_valence": -0.29, "under_conduction": 3.42}, "from the edges of amorphous SiO₂, eV": {"over_valence": 2.21, "under_conduction": 5.26}, "at the fixed atoms of charge +1": {"vertical_level_eV": 1.43, "relaxation_energy_eV": 1.71}, "eV in a cell of twice the area": -0.29}}, {"charges": "0/−1", "eV": {"HSE06": 4.04, "HISS": 4.36, "TASK": 3.66, "r²SCAN": 3.37}, "against 4H-SiC": {"over the conduction edge": ["HSE06", "HISS", "TASK", "r²SCAN"]}, "in_HSE06": {"both_charges_can_be_the_lowest": false, "mass_weighted_distortion_angstrom_root_u": 3.2, "note": "The two charges differ in their bonds, so the distortion and any relaxation energy include that rebonding, which may have a barrier.", "from the edges of 4H-SiC, eV": {"over_valence": 4.04, "under_conduction": -0.91}, "from the edges of amorphous SiO₂, eV": {"over_valence": 6.54, "under_conduction": 0.93}, "at the fixed atoms of charge −1": {"vertical_level_eV": 2.48, "relaxation_energy_eV": 1.57}, "eV in a cell of twice the area": 4.06}}, {"charges": "0/−2", "eV": {"HSE06": 3.75, "HISS": 4.22, "TASK": 3.24, "r²SCAN": 3.23}, "against 4H-SiC": {"over the conduction edge": ["HSE06", "HISS", "TASK", "r²SCAN"]}, "in_HSE06": {"both_charges_can_be_the_lowest": true, "mass_weighted_distortion_angstrom_root_u": 5.5, "note": "The two charges differ in their bonds, so the distortion and any relaxation energy include that rebonding, which may have a barrier.", "from the edges of 4H-SiC, eV": {"over_valence": 3.75, "under_conduction": -0.61}, "from the edges of amorphous SiO₂, eV": {"over_valence": 6.24, "under_conduction": 1.23}, "eV in a cell of twice the area": 3.76}}, {"charges": "−1/−2", "eV": {"HSE06": 3.45, "HISS": 4.07, "TASK": 2.81, "r²SCAN": 3.08}, "against 4H-SiC": {"over the conduction edge": ["HSE06", "HISS", "r²SCAN"], "in the gap": ["TASK"]}, "in_HSE06": {"both_charges_can_be_the_lowest": false, "mass_weighted_distortion_angstrom_root_u": 6.7, "note": "The two charges differ in their bonds, so the distortion and any relaxation energy include that rebonding, which may have a barrier.", "from the edges of 4H-SiC, eV": {"over_valence": 3.45, "under_conduction": -0.32}, "from the edges of amorphous SiO₂, eV": {"over_valence": 5.95, "under_conduction": 1.53}, "at the fixed atoms of charge −2": {"vertical_level_eV": 2.52, "relaxation_energy_eV": 0.93}, "eV in a cell of twice the area": 3.46}}], "U = E(q+1) + E(q−1) − 2E(q), in eV, by q": {"+1": {"HSE06": 0.75, "HISS": 0.93, "TASK": 1.61, "r²SCAN": 1.16}, "0": {"HSE06": 4.33, "HISS": 4.29, "TASK": 4.16, "r²SCAN": 3.86}, "−1": {"HSE06": -0.59, "HISS": -0.3, "TASK": -0.84, "r²SCAN": -0.28}}, "charge_states": [{"charge": "+2", "formation_energy_eV": {"HSE06": 5.95, "HISS": 5.78, "r²SCAN": 6.87}, "in_HSE06": {"net_spin_moment_mu_B": 0, "atoms": [{"atom": "C266", "bonds_angstrom": {"O232": 1.333, "C28": 1.46, "C16": 1.47}, "bond_angles_degrees": [111.7, 116.7, 131.6], "iao_charge": 0.41}, {"atom": "Si196", "bonds_angstrom": {"O264": 1.571, "O248": 1.578, "C20": 1.782}, "bond_angles_degrees": [111.0, 122.8, 125.2], "iao_charge": 1.67, "iao_charge_in_the_clean_stack": 1.67}, {"atom": "O232", "bonds_angstrom": {"C266": 1.333, "C31": 1.504}, "bond_angles_degrees": [114.4], "iao_charge": -0.35, "iao_charge_in_the_clean_stack": -0.89}], "new_bonds_angstrom": {"C16–C266": 1.47, "C28–C266": 1.46, "C31–O232": 1.5, "O232–C266": 1.33}, "broken_bonds_angstrom": {"Si196–O232": 2.92}, "largest_move_of_a_host_atom_angstrom": {"within 5 Å": 1.55, "beyond": 0.13}, "localised_orbitals": [{"eV": 1.3, "spin": "both", "filling": 0.0, "share_on_the_near_atoms": 0.82, "largest_shares": {"C266": 0.38, "C28": 0.07, "C16": 0.07}}], "included_correction_for_periodic_images_eV": 0.48, "near_atoms_angstrom": {"C266": [-0.31, 0.39, 0.08], "O232": [0.77, -0.29, -0.3], "C28": [-1.41, -0.38, 0.65], "C16": [-0.15, 1.84, -0.14], "C31": [1.69, -0.67, 0.83], "Si26": [-1.42, -2.39, 0.73], "Si45": [-1.5, 0.11, 2.6], "Si4": [1.5, 2.4, -1.05], "Si46": [1.57, 0.06, 2.59], "Si13": [-3.08, 0.2, -0.14], "Si37": [-0.01, 2.58, 1.71], "C20": [0.16, -3.1, -0.08], "Si29": [1.68, -2.55, 0.87], "Si21": [3.23, 0.03, 0.0], "Si3": [-1.65, 2.65, -1.06], "Si196": [0.37, -2.76, -1.82], "O224": [3.18, -0.61, -1.5], "O248": [1.75, -2.44, -2.52], "O264": [-0.93, -3.08, -2.62]}}, "change of HSE06's formation energy in a cell of twice the area, eV": -0.05}, {"charge": "+1", "formation_energy_eV": {"HSE06": 4.91, "HISS": 4.93, "r²SCAN": 5.22}, "in_HSE06": {"net_spin_moment_mu_B": 1, "atoms": [{"atom": "C266", "bonds_angstrom": {"O232": 1.313, "C28": 1.484, "C16": 1.537}, "bond_angles_degrees": [117.5, 118.1, 123.3], "iao_charge": 0.41}, {"atom": "C31", "bonds_angstrom": {"Si46": 1.823, "Si21": 1.829, "Si29": 1.846}, "bond_angles_degrees": [114.3, 115.5, 115.8], "iao_charge": -0.88, "iao_charge_in_the_clean_stack": -1.11}], "new_bonds_angstrom": {"C16–C266": 1.54, "C28–C266": 1.48, "O232–C266": 1.31}, "largest_move_of_a_host_atom_angstrom": {"within 5 Å": 0.36, "beyond": 0.2}, "hirshfeld_spins": {"C31": 0.54}, "hyperfine_couplings_MHz": [{"atom": "C31", "isotope": "C-13", "isotropic": 79.7, "principal_values": [18.4, 18.7, 202.2]}, {"atom": "C64", "isotope": "C-13", "isotropic": 23.9, "principal_values": [17.9, 18.0, 35.8]}, {"atom": "Si46", "isotope": "Si-29", "isotropic": 32.5, "principal_values": [31.7, 32.0, 33.9]}, {"atom": "Si21", "isotope": "Si-29", "isotropic": 30.8, "principal_values": [29.4, 30.7, 32.3]}], "localised_orbitals": [{"eV": 1.3, "spin": "down", "filling": 0.0, "share_on_the_near_atoms": 0.69, "largest_shares": {"C31": 0.41, "C266": 0.09}}, {"eV": 2.31, "spin": "up", "filling": 0.0, "share_on_the_near_atoms": 0.81, "largest_shares": {"C266": 0.38, "O232": 0.1, "C28": 0.06}}, {"eV": 2.49, "spin": "down", "filling": 0.0, "share_on_the_near_atoms": 0.74, "largest_shares": {"C266": 0.3, "C31": 0.11, "O232": 0.07}}], "included_correction_for_periodic_images_eV": 0.13, "near_atoms_angstrom": {"C266": [-0.44, 0.19, -0.25], "O232": [-0.03, -0.5, -1.29], "C28": [-1.42, -0.46, 0.66], "C16": [-0.1, 1.68, -0.19], "C31": [1.79, -0.69, 0.98], "Si196": [0.16, -2.22, -1.64], "Si45": [-1.49, 0.08, 2.54], "Si26": [-1.47, -2.44, 0.77], "Si37": [0.0, 2.5, 1.64], "Si4": [1.49, 2.39, -1.07], "C20": [0.1, -3.07, -0.03], "Si46": [1.59, 0.04, 2.64], "Si13": [-3.1, 0.17, -0.16], "Si29": [1.62, -2.53, 0.89], "Si21": [3.16, 0.03, 0.0], "Si3": [-1.61, 2.63, -1.1], "O224": [3.13, -0.59, -1.5]}}, "change of HSE06's formation energy in a cell of twice the area, eV": -0.06, "higher_forms_without_the_electronic_search": {"r²SCAN": [{"eV_higher": 0.11, "net_spin_moment_mu_B": 1, "new_bonds_angstrom": {"C28–C266": 1.49, "C31–C266": 1.5, "O232–C266": 1.34}}, {"eV_higher": 0.33, "net_spin_moment_mu_B": 1, "new_bonds_angstrom": {"C16–C266": 1.55, "C31–C266": 1.51, "O232–C266": 1.33}}, {"eV_higher": 2.26, "net_spin_moment_mu_B": 1, "new_bonds_angstrom": {"C16–C266": 1.52, "C28–C266": 1.52, "C31–O232": 1.53, "O232–C266": 1.37}, "broken_bonds_angstrom": {"Si196–O232": 2.72}}]}}, {"charge": "0", "formation_energy_eV": {"HSE06": 4.63, "HISS": 5.0, "r²SCAN": 4.74}, "in_HSE06": {"net_spin_moment_mu_B": 0, "atoms": [{"atom": "C266", "bonds_angstrom": {"O232": 1.435, "C28": 1.618, "C31": 1.664, "C16": 1.687}, "bond_angles_degrees": [105.8, 107.0, 109.6, 110.3, 110.8, 113.3], "iao_charge": 0.28}], "new_bonds_angstrom": {"C16–C266": 1.69, "C28–C266": 1.62, "C31–C266": 1.66, "O232–C266": 1.44}, "largest_move_of_a_host_atom_angstrom": {"within 5 Å": 0.3, "beyond": 0.14}, "included_correction_for_periodic_images_eV": 0.0, "near_atoms_angstrom": {"C266": [0.0, 0.0, 0.0], "O232": [0.0, -0.59, -1.31], "C28": [-1.36, -0.51, 0.71], "C31": [1.38, -0.52, 0.78], "C16": [-0.01, 1.68, -0.15], "Si196": [0.17, -2.22, -1.65], "Si45": [-1.49, 0.05, 2.54], "Si26": [-1.47, -2.44, 0.79], "Si37": [0.02, 2.5, 1.63], "Si46": [1.53, 0.05, 2.57], "Si13": [-2.99, 0.12, -0.14], "Si29": [1.54, -2.45, 0.86], "Si4": [1.51, 2.42, -1.03], "Si21": [3.04, 0.04, -0.01], "C20": [0.08, -3.11, -0.04], "Si3": [-1.53, 2.54, -1.06], "O224": [3.1, -0.58, -1.51]}}, "change of HSE06's formation energy in a cell of twice the area, eV": -0.06}, {"charge": "−1", "formation_energy_eV": {"HSE06": 8.67, "HISS": 9.37, "r²SCAN": 8.1}, "in_HSE06": {"net_spin_moment_mu_B": 1, "atoms": [{"atom": "C266", "bonds_angstrom": {"O232": 1.388, "C28": 1.524, "C16": 1.552}, "bond_angles_degrees": [114.5, 119.0, 124.1], "iao_charge": 0.17}], "new_bonds_angstrom": {"C16–C266": 1.55, "C28–C266": 1.52, "O232–C266": 1.39}, "largest_move_of_a_host_atom_angstrom": {"within 5 Å": 0.29, "beyond": 0.18}, "hirshfeld_spins": {"C266": 0.46, "O232": 0.08}, "hyperfine_couplings_MHz": [{"atom": "C266", "isotope": "C-13", "isotropic": 127.0, "principal_values": [57.4, 59.1, 264.5]}, {"atom": "Si3", "isotope": "Si-29", "isotropic": -76.7, "principal_values": [-84.6, -73.2, -72.2]}, {"atom": "Si13", "isotope": "Si-29", "isotropic": -51.2, "principal_values": [-58.1, -48.3, -47.2]}, {"atom": "C31", "isotope": "C-13", "isotropic": 33.2, "principal_values": [29.9, 30.2, 39.4]}], "localised_orbitals": [{"eV": 1.18, "spin": "up", "filling": 1.0, "share_on_the_near_atoms": 0.65, "largest_shares": {"C31": 0.39, "C266": 0.07}}, {"eV": 1.37, "spin": "down", "filling": 1.0, "share_on_the_near_atoms": 0.63, "largest_shares": {"C31": 0.48}}, {"eV": 2.71, "spin": "up", "filling": 1.0, "share_on_the_near_atoms": 0.78, "largest_shares": {"C266": 0.35, "C31": 0.11, "O232": 0.07}}], "included_correction_for_periodic_images_eV": 0.09, "near_atoms_angstrom": {"C266": [-0.46, 0.21, -0.26], "O232": [-0.12, -0.52, -1.38], "C28": [-1.48, -0.46, 0.65], "C16": [-0.12, 1.73, -0.22], "C31": [1.72, -0.67, 0.94], "Si196": [0.15, -2.15, -1.63], "Si45": [-1.47, 0.05, 2.51], "Si26": [-1.46, -2.41, 0.77], "Si37": [0.02, 2.49, 1.6], "Si4": [1.48, 2.39, -1.03], "Si46": [1.6, 0.0, 2.57], "Si29": [1.61, -2.45, 0.89], "C20": [0.09, -3.07, -0.03], "Si13": [-3.07, 0.15, -0.14], "Si21": [3.09, 0.0, 0.05], "Si3": [-1.59, 2.62, -1.09], "O224": [3.17, -0.59, -1.48]}}, "change of HSE06's formation energy in a cell of twice the area, eV": -0.04, "higher_forms_without_the_electronic_search": {"r²SCAN": [{"eV_higher": 0.09, "net_spin_moment_mu_B": 1, "new_bonds_angstrom": {"C16–C266": 1.56, "C28–C266": 1.53, "O232–C266": 1.4}}, {"eV_higher": 0.19, "net_spin_moment_mu_B": 1, "new_bonds_angstrom": {"C28–C266": 1.54, "C31–C266": 1.55, "O232–C266": 1.41}}, {"eV_higher": 0.64, "net_spin_moment_mu_B": 1, "new_bonds_angstrom": {"C16–C266": 1.58, "C31–C266": 1.56, "O232–C266": 1.41}}]}}, {"charge": "−2", "formation_energy_eV": {"HSE06": 12.12, "HISS": 13.43, "r²SCAN": 11.19}, "in_HSE06": {"net_spin_moment_mu_B": 0, "atoms": [{"atom": "C266", "bonds_angstrom": {"C28": 1.594, "C16": 1.608, "C31": 1.62}, "bond_angles_degrees": [117.8, 118.6, 120.1], "iao_charge": -0.24}], "new_bonds_angstrom": {"C16–C266": 1.61, "C28–C266": 1.59, "C31–C266": 1.62}, "largest_move_of_a_host_atom_angstrom": {"within 5 Å": 0.43, "beyond": 0.27}, "localised_orbitals": [{"eV": 2.65, "spin": "both", "filling": 1.0, "share_on_the_near_atoms": 0.78, "largest_shares": {"C266": 0.34, "C28": 0.06, "C16": 0.06, "C31": 0.05}}], "included_correction_for_periodic_images_eV": 0.44, "near_atoms_angstrom": {"C266": [0.0, 0.33, 0.64], "C28": [-1.37, -0.47, 0.72], "C31": [1.39, -0.49, 0.8], "C16": [-0.01, 1.77, -0.09], "O232": [-0.19, -0.75, -1.97], "Si26": [-1.43, -2.39, 0.71], "Si45": [-1.43, 0.11, 2.49], "Si196": [0.16, -2.24, -1.91], "Si29": [1.51, -2.41, 0.79], "Si46": [1.5, 0.09, 2.55], "Si13": [-2.97, 0.11, -0.13], "Si37": [0.02, 2.49, 1.64], "Si21": [3.01, 0.03, -0.03], "Si4": [1.48, 2.42, -1.02], "C20": [0.08, -3.07, -0.15], "Si3": [-1.51, 2.52, -1.02], "O224": [3.11, -0.6, -1.53]}}, "change of HSE06's formation energy in a cell of twice the area, eV": -0.03, "higher_forms_without_the_electronic_search": {"r²SCAN": [{"eV_higher": 0.44, "net_spin_moment_mu_B": 0, "new_bonds_angstrom": {"Si13–C266": 2.07, "C16–C266": 1.63, "C28–C266": 1.58, "O232–C266": 1.45}}]}}], "to_add_to_HSE06's_formation_energies_eV": {"with Si from 4H-SiC that is in equilibrium with the element C": -0.55, "with C from 4H-SiC that is in equilibrium with the element Si": 0.55}, "agreement_of_the_functionals": {"formation_energies_of_one_sign": "5 of 5"}, "run_times": ["r²SCAN relaxation in our DFT code (265 atoms): 40 s on 16 vCPUs (AMD EPYC).", "search of the defect's forms with the learned potential PET-MAD, 2 runs (265 atoms): 319 to 708 s each on 16 vCPUs (AMD EPYC).", "r²SCAN single point with a search for lower states in our DFT code (265 atoms): 95 s on 16 vCPUs (AMD EPYC).", "r²SCAN rough single points on the proposed forms in our DFT code, 4 runs (265 atoms): 68 to 124 s each on 16 vCPUs (AMD EPYC 9755, Intel Xeon, Intel Xeon Platinum 8488C).", "r²SCAN relaxation in our DFT code, 26 runs (265 atoms): 9 to 16 s each on one H100.", "relaxations with a learned potential, and not DFT, 10 runs (265 atoms): 7 to 14 s each on one shared H100.", "r²SCAN single point with a search for lower states in our DFT code, 7 runs (265 atoms): 10 to 22 s each on one H100.", "HSE06 relaxation in our DFT code (265 atoms): 244 s on 16 vCPUs (AMD EPYC).", "HSE06 single point with a search for lower states in our DFT code (265 atoms): 29 s on one H200.", "HSE06 relaxation in our DFT code, 12 runs (265 to 530 atoms): 13 to 50 s each on one H100.", "HSE06 single point with a search for lower states in our DFT code, 9 runs (265 atoms): 28 to 33 s each on one H100.", "HISS single point with a search for lower states in our DFT code, 6 runs (265 atoms): 43 to 60 s each on one H100.", "TASK single point with a search for lower states in our DFT code, 5 runs (265 atoms): 10 to 13 s each on one H100.", "TASK single point with a search for lower states in our DFT code (265 atoms): 78 s on 16 vCPUs (AMD EPYC)."]}